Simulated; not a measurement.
{"formula": "BaAl2Sb2O7", "space_group": "R32", "property": "point defect", "of": {"defect": "La on Ba's site"}, "method": {"name": "HSE06 supercell at one k-point, with the atoms held where r²SCAN left them after a search in PBEsol, and corrected for its size", "program": "VASP 6.6.1, with our DFT code for the band gap and the permittivities, and pydefect 0.10.1 for the correction", "known_error": "Twenty donors' levels were 0.13 eV from measured ones on average, but the eight deeper than 0.1 eV were 0.3 off and the worst 1.2."}, "notes": ["Charges from +1 to −1 were calculated, in a supercell of 48 atoms whose images lie 10.2 Å apart. There, at one mean-value k-point, away from Γ, VASP relaxed twelve defect structures with PBEsol, and then, with r²SCAN, the best at each charge that the defect held. A relaxation stops, often at its first step in the second functional, once it is predicted to gain under 4 meV more in the first or 8 meV in the second, and that gain is counted. One that runs out of steps may have up to 50 meV left. The size correction (after Kumagai and Oba) uses a static permittivity of 6.3 to 9.1 by axis.", "Where La has a partly filled d or f shell, its levels are less sure, since its structures and spins come from semilocal functionals, and a hybrid too can misplace such a shell.", "This La has its usual valence at a charge of +1, so at −1 the last electrons may be trapped on the host's atoms beside it. Only the nearest neighbours are listed, so longer bonds may be left out.", "The remaining notes are on the crystal's structure and ground state.", "The gap in r²SCAN is typically 20 to 30% too narrow, by our tests."], "caution": "Some of these results are doubtful; see the notes after them.", "values": {"host_band_gap_eV": 4.44, "stable_charges": null, "transition_levels": [{"charges": "+1/-1", "above_valence_band_eV": null, "below_conduction_band_eV": null}]}, "structure": {"cell": {"a": 5.461, "c": 24.014}, "sites": [["Ba", "3a", 0, 0, 0], ["Al", "6c", 0, 0, 0.4286], ["Sb", "6c", 0, 0, 0.2205], ["O", "3b", 0, 0, 0.5], ["O", "18f", -0.0001, 0.5899, 0.0691]], "relaxed_in": "r²SCAN", "starting_structure": "a calculated one from the Materials Project"}, "ground_state": {"method": "r²SCAN", "program": "our DFT code", "energy_above_hull_meV_per_atom": 2, "magnetic_order": "none"}, "notes_on_the_results": {"notes": ["VASP then ran HSE06 on three of the defect's structures and on the perfect cell, with the atoms held. Those are the states that were stable in r²SCAN or might become so, with any other spin that lay lowest in PBEsol but that neither of the two could hold, and the hybrid hasn't tested any other charge. The valence-band top is the perfect cell's highest level, moved by r²SCAN's step from its k-point to the true top, and the gap of 4.4 eV is HSE06's by our DFT code. These values leave out spin–orbit coupling, which hardly changes the ground state's gap.", "The study in r²SCAN has these doubts. At a charge of 0 the electron settles on La, whose empty 4f levels r²SCAN puts too low, so that charge's energy and levels aren't settled. The hybrid ran only on its structures, so a level beside a charge of 0 isn't settled here either.", "As the Fermi level rises through the gap, the defect's charge seems to go from +1 to −1. (+1/−1) isn't settled: at a charge of 0, the study in r²SCAN, with self-interaction taken out, traps its electron, and the hybrid binds it less than that study does, and by under 0.6 eV if at all, on a structure from that study. Whatever that state's energy, the charges +1 and −1 cross 3.63 eV above the valence-band top and 0.81 eV below the conduction-band bottom, so the donor level is at least that deep. The charge of −1 may not be stable at all, since the state at a charge of 0 may lie lower.", "Counting from the valence-band top, the study from r²SCAN's energies, in the same gap, has (+1/0) at 2.71 eV. That study's energy at a charge of 0 isn't plain r²SCAN's, whose self-interaction tends to spread a carrier. The trapped electron's energy is taken from its orbital, as calculated in the same structure without that carrier. Not all of that study's levels are settled.", "At a charge of +1, it has 6 O at 2.62 Å, where Ba had 6 O at 2.79 Å. At a charge of −1, it has 6 O at 2.30 to 2.62 Å, where Ba had 6 O at 2.79 Å (of which 2 O are now 4.28 Å away), and lies 1.5 Å off the site.", "With self-interaction taken out, the study in r²SCAN traps an electron 1.74 eV from the conduction-band bottom, at a charge of 0. Methods can differ by half an eV or more on such a carrier, even on one structure.", "These further numbers aren't settled. A state at a charge of 0 isn't counted, since a carrier is bound less than in r²SCAN with its self-interaction taken out. If it is counted, then by HSE06's own states, at +1, 0 and −1, (+1/0) lies 0.12 eV inside the conduction band.", "No starting structure put a second electron into the first one's distortion, so a state with two may lie lower than any here, which would deepen its level or add one.", "HSE06 often makes so wide a gap too narrow, by a few tenths of an eV or, in the widest, by over 2 eV, so levels may lie further from one edge or both than is given, and one just inside the true gap may be missed."]}, "run_times": {"this_property": ["Our DFT code, r²SCAN single point (12 atoms, 49 k-points): 8 s on 4 vCPUs (AMD EPYC).", "Our DFT code, HSE06 single point with band energies (12 atoms, 36 k-points, bands at 2 k-points): 34 s on 16 vCPUs (AMD EPYC).", "Our DFT code, r²SCAN single point with band energies (12 atoms, 108 k-points, bands at 4 k-points): 12 s on 4 vCPUs (AMD EPYC).", "Our DFT code, r²SCAN DFPT Γ-point phonons, permittivity and Born charges with their ground state (12 atoms, 49 k-points, further k-points of its own for the field's response): 14 s on 16 vCPUs (AMD EPYC).", "pydefect, finite-size charge corrections, 22 runs: 2 to 3 s each on 4 vCPUs, summing to 59 s.", "Its runs, timed or not, include those on the perfect crystal, and the semilocal search for the defect's structures."]}}